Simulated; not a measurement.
{"formula": "OsPS", "space_group": "P2_1/c", "property": "elastic stiffness", "method": {"name": "r²SCAN, from the stresses under strains of about 1% with the atoms relaxed, at 0 K", "program": "dft", "known_error": "In our tests of r²SCAN on semiconductors and insulators without moments, the bulk modulus was typically 6% from the measured one (167 crystals), and the shear modulus 4%, mostly too high (57)."}, "notes": ["The constants are the independent ones, in Voigt's notation, with x along a and y in the plane of a and b.", "The first three moduli are a polycrystal's, as Hill's means of Reuss's and Voigt's bounds, and they give the sound speeds and the Debye temperature. The hydrostatic bulk modulus is a single crystal's, in the limit of zero pressure. The minimum conductivity is Cahill's estimate of what vibrations alone would carry in the same solid fully disordered, at high temperature, and isn't the crystal's.", "An elastically stable crystal can still have unstable vibrations.", "The values leave out spin–orbit coupling."], "caution": "The crystal's structure or ground state is in some doubt; see the notes after the results.", "values": {"bulk_modulus_GPa": 206, "shear_modulus_GPa": 145, "young_modulus_GPa": 353, "poisson_ratio": 0.21, "elastically_stable": true, "elastic_constants_GPa": {"C11": 413, "C12": 84.1, "C13": 93.1, "C22": 502, "C23": 78.9, "C33": 431, "C44": 126, "C55": 120, "C66": 143, "C15": 27.9, "C25": -14.3, "C35": -24.5, "C46": -29.1}, "density_g_per_cm3": 9.23, "hydrostatic_bulk_modulus_GPa": 206, "bulk_modulus_bounds_GPa": [206, 207], "shear_modulus_bounds_GPa": [140, 151], "universal_anisotropy_index": 0.38, "bulk_over_shear_modulus": 1.42, "young_moduli_along_x_y_z_GPa": [374, 474, 396], "linear_compressibilities_along_x_y_z_per_TPa": [1.74, 1.44, 1.69], "longitudinal_sound_speed_km_per_s": 6.58, "transverse_sound_speed_km_per_s": 3.97, "mean_sound_speed_km_per_s": 4.39, "debye_temperature_K": 528, "minimum_lattice_thermal_conductivity_W_per_m_K": 1.3}, "measured": ["Measured: density 9.24 g/cm³ (arsenopyrite type, 298 K, X-ray density)."], "structure": {"cell": {"a": 5.775, "b": 5.779, "c": 5.84, "beta": 110.77}, "sites": [["Os", "4e", 0.2267, 0.0027, 0.2078], ["P", "4e", 0.3496, 0.1229, 0.626], ["S", "4e", 0.1632, 0.6225, 0.309]], "relaxed_in": "r²SCAN", "starting_structure": "a calculated one from the Materials Project"}, "ground_state": {"method": "r²SCAN", "program": "dft", "energy_above_hull_meV_per_atom": 74, "magnetic_order": "none"}, "notes_on_the_results": {"notes": ["The remaining notes are on the crystal's structure and ground state.", "The crystal lies 74 meV per atom above another structure of this formula, one from our own calculations in space group P2_1/c too but with its atoms arranged differently.", "At its size, the gap in r²SCAN is typically 20 to 40% too narrow, by our tests, and can be under half the real one."]}, "run_times": {"this_property": ["r²SCAN relaxation in a fixed cell for the elastic constants, 8 runs (12 atoms, 96 k-points): from 13 s (6 steps) to 15 s (5 steps) on 16 vCPUs (AMD EPYC), summing to 1.8 min."]}}